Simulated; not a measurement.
{"formula": "Sr6NiRh", "space_group": "C2/m", "property": "one free layer's structure and bands, and the energy to peel it off the crystal", "method": {"name": "r²SCAN+rVV10", "program": "dft", "known_error": "In our tests its exfoliation energies lay within the wide scatter of measurements for three crystals and 35% under the one measurement for a fourth, and of gapless layers only graphene has been compared, whose work function it put 0.3 eV too low."}, "notes": ["The layer's values leave out spin–orbit coupling.", "The layer was relaxed with about 14 Å of vacuum between its images, keeping its symmetry, and wasn't tested for distortions or unstable vibrations. Its cell is converged to about 0.3% by its stress, with any steps made between relaxations in fixed cells.", "The space group and the ground state are the bulk crystal's, as are the sizes of the errors in the later notes, though their warnings about the method hold for the layer too."], "caution": "Some of these results are doubtful; see the notes after them.", "values": {"exfoliation_energy_meV_per_Å2": 42.6, "exfoliation_energy_meV_per_atom": 272, "layer_band_gap_eV": 0.0, "layer_states_at_fermi_level_per_eV_per_atom": 0.39, "layer_work_function_eV": 2.48, "layer_magnetic_order": "none", "layer_thickness_between_outermost_nuclei_Å": 3.91, "layer_strain_when_freed_percent": {"least": -2.1, "greatest": 1.4}, "layer_spacing_in_the_crystal_Å": 6.36, "shortest_contact_between_layers_Å": 4.34}, "structure": {"free_layer": {"layer_group_in_its_standard_setting": "cmmm", "cell": {"a": 7.257, "b": 7.257, "gamma": 105.85}, "columns": ["element", "x", "y", "height_Å"], "atoms": [["Sr", 0.2523, 0.2523, -1.955], ["Sr", 0.7477, 0.7477, -1.955], ["Sr", 0.2495, 0.7505, 0.0], ["Sr", 0.7505, 0.2496, 0.0], ["Sr", 0.2523, 0.2523, 1.955], ["Sr", 0.7477, 0.7477, 1.955], ["Ni", 0.0, 0.0, 0.0], ["Rh", 0.5, 0.5, 0.0]], "relaxed_in": "r²SCAN+rVV10"}, "bulk_crystal": {"cell": {"a": 7.323, "b": 12.727, "c": 7.323, "beta": 107.76}, "sites": [["Sr", "4i", 0.2512, 0, 0.7492], ["Sr", "8j", 0.2485, 0.3428, 0.748], ["Ni", "2a", 0, 0, 0], ["Rh", "2d", 0, 0.5, 0.5]], "relaxed_in": "r²SCAN+rVV10", "starting_structure": "a calculated one from the Alexandria database"}}, "ground_state": {"method": "r²SCAN+rVV10", "program": "dft", "energy_above_hull_meV_per_atom": 75, "magnetic_order": "ferrimagnetic", "kind_of_order_is_decided_in_this_method": false}, "notes_on_the_results": {"notes": ["Those differ slightly, which adds to the error of any difference between the runs, and can by itself fail a check.", "The crystal's moments died in the free layer, and its values are without them. A run can lose moments even where they would lower its energy, so the layer may still be magnetic.", "The shortest contact between the crystal's layers is Sr–Sr, which may be partly a chemical bond, unlike those in the van der Waals crystals of our tests.", "The remaining notes are on the crystal's structure and ground state.", "The magnetic order is undecided, since the lowest states are too close to rank with confidence. DFT often gives a metal weak moments that the real one lacks, so this one's may not be real."]}, "run_times": {"this_property": ["r²SCAN+rVV10 single point, 3 runs (8 atoms, 704 k-points, spin-polarised): 2.4 to 2.6 min each on 16 vCPUs (AMD EPYC), summing to 7.4 min.", "r²SCAN+rVV10 single point, 4 runs (8 atoms, 64 k-points, spin-polarised, cell with vacuum): 90 s to 1.8 min each on 16 vCPUs (AMD EPYC), summing to 6.8 min.", "r²SCAN+rVV10 single point (8 atoms, 64 k-points, cell with vacuum): 72 s on 4 vCPUs (AMD EPYC).", "r²SCAN+rVV10 relaxation in a fixed cell, 5 runs (8 atoms, 64 k-points, cell with vacuum): from 42 s (2 steps) to 82 s (4 steps) on 16 vCPUs (AMD EPYC), summing to 4.7 min.", "r²SCAN+rVV10 single point with band energies (8 atoms, 64 k-points, bands at 70 k-points, cell with vacuum): 42 s on 16 vCPUs (AMD EPYC).", "Together these used 5.3 vCPU-hours."]}}